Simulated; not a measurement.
{"formula": "Bi2CrSe4Cl", "space_group": "C2/m", "property": "Bader charges", "method": {"name": "r²SCAN+rVV10, with Bader's analysis of the density", "program": "our DFT code", "known_error": "In our tests on over 100 crystals, our DFT code's and VASP's mean charges of an element differed by 0.01 e in the median, and by about 0.3 e at most, in perchlorates, where our DFT code's match a calculation with all the electrons."}, "notes": ["Sites are numbered by element in the order of the structure's list, and are given only where an element's atoms differ by 0.05 e or more.", "A Bader charge is not an oxidation state: in a salt it's usually smaller, and in an alloy it also counts how the atoms share the space.", "Our own script averages the atoms' charges, and gives any maximum of the density on a bond between two like atoms of a non-metal or metalloid to those atoms.", "The values leave out spin–orbit coupling.", "The remaining notes are on the crystal's structure and ground state.", "Without spin–orbit coupling, the gap in r²SCAN+rVV10 of a compound of Pb, Bi or Po can be far wider than the real one, as it is in PbTe and Bi₂Te₃.", "With spin–orbit coupling a gap in r²SCAN+rVV10 is usually too narrow, so it needn't be nearer the real one than the gap without.", "r²SCAN+rVV10 can choose the wrong magnetic order, or give one to a crystal that really has none."], "values": {"mean_charges_e": {"Bi": 1.23, "Cr": 1.27, "Se": -0.75, "Cl": -0.71}, "charges_of_unlike_sites_e": {"Se1": -0.69, "Se2": -0.82}, "mean_basin_volumes_Å3": {"Bi": 23.0, "Cr": 11.1, "Se": 27.8, "Cl": 27.3}}, "structure": {"cell": {"a": 12.432, "b": 3.911, "c": 8.998, "beta": 116.66}, "sites": [["Bi", "4i", 0.2027, 0, 0.7272], ["Cr", "2a", 0, 0, 0], ["Se", "4i", 0.1526, 0, 0.3072], ["Se", "4i", 0.3859, 0, 0.0538], ["Cl", "2d", 0, 0.5, 0.5]], "relaxed_in": "r²SCAN+rVV10", "starting_structure": "a calculated one, made by putting other elements into a structure from the Materials Project or the Crystallography Open Database and relaxing it with the learned potential PET-OMat"}, "ground_state": {"method": "r²SCAN+rVV10", "program": "our DFT code", "energy_above_hull_meV_per_atom": 12, "magnetic_order": "antiferromagnetic"}, "run_times": {"this_property": ["Our DFT code, r²SCAN+rVV10 single point with Bader charges (16 atoms, 120 k-points, spin-polarised): 85 s on 16 vCPUs (Intel Xeon)."]}}